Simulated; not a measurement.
{"formula": "Ba2PdSb2", "space_group": "C2/m", "property": "band gap", "method": {"name": "HSE06, without phonons or spin–orbit coupling, but for the values that name the coupling", "program": "dft", "known_error": "In our tests HSE06 closed several narrow gaps, of up to 0.3 eV, and an optical one of 0.75 eV. A zero can also be false where the real crystal has a lower symmetry."}, "values": {"band_gap_eV": 0.0, "band_gap_with_spin_orbit_eV": 0.0}, "structure": {"cell": {"a": 12.696, "b": 4.523, "c": 12.416, "beta": 110.1}, "sites": [["Ba", "4i", 0.0806, 0, 0.3983], ["Ba", "4i", 0.3062, 0, 0.8627], ["Pd", "4i", 0.4247, 0, 0.187], ["Sb", "4i", 0.0439, 0, 0.9066], ["Sb", "4i", 0.3427, 0, 0.3557]], "relaxed_in": "r²SCAN+rVV10", "starting_structure": "a calculated one from the Alexandria database"}, "ground_state": {"method": "r²SCAN+rVV10", "program": "dft", "energy_above_hull_meV_per_atom": 41, "band_gap_eV": 0.0, "band_gap_with_spin_orbit_eV": 0.0, "magnetic_order": "none"}, "notes_on_the_results": {"notes": ["When HSE06 is made self-consistent with spin–orbit coupling, there is still no gap."]}, "run_times": {"this_property": ["HSE06 single point with band energies (10 atoms, 54 k-points, bands at 9 k-points): 38 s on 16 vCPUs (AMD EPYC).", "r²SCAN+SOC single point with band energies (10 atoms, 108 k-points, with a search for the band edges over many further k-points): 35 s on 16 vCPUs (AMD EPYC).", "HSE06+SOC single point with band energies (10 atoms, 54 k-points, bands at 3 k-points): 2.8 min on 32 vCPUs (Intel Xeon).", "r²SCAN single point (10 atoms, 30 k-points): 11 s on 4 vCPUs (AMD EPYC).", "r²SCAN single point (10 atoms, 288 k-points): 13 s on 16 vCPUs (AMD EPYC).", "r²SCAN single point with band energies (10 atoms, 162 k-points, bands at 218 k-points): 18 s on 16 vCPUs (AMD EPYC).", "Together these used 2.0 vCPU-hours."]}}